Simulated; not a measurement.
{"formula": "Cs2MgPu2Se6", "space_group": "C2/m", "property": "effective masses", "method": {"name": "r²SCAN+rVV10 without spin–orbit coupling or phonons, as the bare bands' conductivity masses, averaged over each edge's carriers at 300 K", "program": "The DFT code and BoltzTraP2 26.3.1"}, "notes": ["A carrier's mass is the harmonic mean over directions.", "The distance to the next band is the least at one k-point, among the states within 0.1 eV of the edge.", "A density-of-states mass is that of one band with both spins which would hold as many carriers.", "The moments are held in their order, which a real crystal may have lost at 300 K. Another order, even of nearly the same energy, can halve or double a heavy mass.", "Values are capped at 50 mₑ. A heavier mass is only rough, and the interpolation's noise can make it far too light.", "In reality an actinide's 5f bands are much changed by spin–orbit coupling and by correlation, which are left out, so the figures for any edge that is made of them are only a rough guide.", "Coordinates of k are in the reciprocal axes of the conventional cell.", "The remaining notes are on the crystal's structure and ground state.", "A partly filled 5f shell has several states in r²SCAN, and a calculation can end in one that is up to 0.1 eV per atom above the lowest, with another gap and another ranking of the magnetic orders.", "r²SCAN puts the filled 5f levels of plutonium too high and the empty ones too low, so the real gap may be much wider than r²SCAN's.", "With spin–orbit coupling a gap in r²SCAN+rVV10 is usually too narrow, so it needn't be nearer the real one than the gap without.", "r²SCAN+rVV10 can choose the wrong magnetic order, or give one to a crystal that really has none."], "caution": "Some of these results are doubtful; see the notes after them.", "structure": {"cell": {"a": 7.196, "b": 12.161, "c": 8.746, "beta": 104.98}, "sites": [["Cs", "4g", 0, 0.1673, 0], ["Mg", "2c", 0, 0, 0.5], ["Pu", "4h", 0, 0.3334, 0.5], ["Se", "4i", 0.27, 0, 0.3188], ["Se", "8j", 0.2261, 0.1655, 0.6797]], "relaxed_in": "r²SCAN+rVV10", "starting_structure": "a calculated one from the Alexandria database"}, "values": {"electron_mass_mₑ": 14, "electron_masses_by_direction_mₑ": {"along b": 8.8, "along a": 11, "normal to the ab plane": "over 50"}, "electron_density_of_states_mass_mₑ": 11, "effective_density_of_conduction_states_at_300_K_per_cm3": 9.1e+20, "conduction_bottom_at": "zone-boundary point k = (0, 0, 0.5)", "distance_to_the_next_conduction_band_of_its_spin_eV": 0.0, "distance_to_the_conduction_bottom_of_the_other_spin_eV": 1.4, "hole_mass_mₑ": 3.2, "hole_masses_by_direction_mₑ": {"at 3° from a": 1.5, "along b": 4.4, "at 3° from the normal to the ab plane": 20}, "hole_density_of_states_mass_mₑ": 2.4, "effective_density_of_valence_states_at_300_K_per_cm3": 9.1e+19, "valence_top_at": "Γ", "distance_to_the_next_valence_band_of_its_spin_eV": 0.19, "distance_to_the_valence_top_of_the_other_spin_eV": 0.49}, "ground_state": {"method": "r²SCAN+rVV10", "program": "dft", "energy_above_hull_meV_per_atom": 58, "magnetic_order": "ferromagnetic", "kind_of_order_is_decided_in_this_method": false}, "notes_on_the_results": {"notes": ["The conduction band comes within 0.02 eV of its bottom at Γ too.", "Electrons, whose edge lies at the zone-boundary point k = (0, 0, 0.5): 8.79 mₑ along b, 10.7 along a and 380 normal to the ab plane, with a harmonic mean of 14.3. Their band comes within 0.02 eV of that edge at Γ, where the gap counts as direct. Their density-of-states mass, that of one band with both spins which would hold as many carriers as all their valleys do, is 11.0 mₑ. At the edge's own wavevector, the next band of its spin lies 0.03 eV higher. Among the states within 0.1 eV of the edge, that vertical distance falls to zero. The other spin's edge lies about 1.40 eV higher.", "HSE06 puts a band edge in another valley, so the masses may differ from these.", "The gap of these bands, 0.49 eV, is well under HSE06's, 1.31, so their edges may be other states than the real ones, or have other shapes.", "The remaining notes are on the crystal's structure and ground state.", "The ground state's moments on plutonium are the spins alone, without the orbital moments that spin–orbit coupling brings. The real moments on plutonium, and their order, may be quite different, or they may vanish.", "The magnetic order is undecided, since the lowest states are too close to rank with confidence."], "on_the_method": {"known_error": "We have no test on magnets or on bands as narrow as its electrons' and holes', whose masses depend strongly on the functional, and whose real carriers often hop as small polarons."}}, "run_times": {"this_property": ["r²SCAN+rVV10 single point with band energies, 5 runs (11 atoms, 144 k-points, spin-polarised): from 1.7 min (bands at 92 k-points) to 4.2 min (bands at 282 k-points) on 16 vCPUs (Intel Xeon), summing to 14 min.", "BoltzTraP2, band interpolation and Boltzmann transport (11 atoms, 10 bands, 401 irreducible k-points): 8 s on 4 vCPUs (Intel Xeon).", "Together these used 3.8 vCPU-hours."]}}